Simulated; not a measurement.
{"formula": "Fe2Rh3Pt3", "space_group": "Pmmm", "property": "relaxed structure and formation energy", "method": {"name": "r²SCAN", "program": "dft", "known_error": "On magnetic metals in our tests, it missed measured formation enthalpies by 0.08 eV per atom and volumes by 2% on average. Its competing phases and elements may have used any of our builds. Put on one zero, their energies agreed within 0.13 meV per atom in nine of ten, but about one magnetic run in fifty ended in another state."}, "notes": ["A learned potential took the relaxation's first steps, and DFT finished it. No distortion of lower symmetry was looked for, except any that an order of spins or orbitals brings, so the crystal may be unstable against one.", "The values with spin–orbit coupling rest on a further run, with no atom moved and the spins started along c. All the others leave it out.", "The hull is built from a list of measured and predicted phases of these elements, in the same method. Most of those were relaxed by a learned potential and then loosely by DFT, which in a few left the potential's cell as it was.", "In our tests the cohesive energies of 22 transition metals missed by 0.4 eV per atom on average, and a compound carries its elements' errors in proportion.", "The states at the Fermi level are averaged over about 0.1 eV.", "A label such as Rh1 counts that element's sites, in the structure's order.", "The formation energy is relative to ferromagnetic bcc Fe, fcc Rh and fcc Pt.", "Our list of phases has no other structure of this formula, so none was compared.", "r²SCAN puts the magnetic metals Cr, Fe and Co too low in energy beside many of their compounds, so one that has been made can seem unstable, most of all where that element is among its competing phases. In our tests, the formation energies of CoSb, Co₂P, Zr₂Co, HfCo₂, FeGe, FeSi and Cr₃Si lay about 0.1 to 0.2 eV per atom above measured ones, but those of Pt's alloys with Cr or Fe (CrPt₃, FePt, FePt₃ and Fe₃Pt) lay about as far below.", "r²SCAN can give a metal moments that are too large, or that the real one lacks, and can choose the wrong order."], "structure": {"cell": {"a": 3.833, "b": 3.856, "c": 7.612}, "sites": [["Fe", "2q", 0, 0, 0.2461], ["Rh", "1b", 0.5, 0, 0], ["Rh", "1d", 0.5, 0, 0.5], ["Rh", "1e", 0, 0.5, 0], ["Pt", "1g", 0, 0.5, 0.5], ["Pt", "2t", 0.5, 0.5, 0.2478]], "relaxed_in": "r²SCAN", "before_relaxation": {"source": "a calculated one from the Alexandria database", "space_group": "Pmmm", "cell": {"a": 3.859, "b": 3.881, "c": 7.67}, "sites": [["Fe", "2q", 0, 0, 0.247], ["Rh", "1b", 0.5, 0, 0], ["Rh", "1d", 0.5, 0, 0.5], ["Rh", "1e", 0, 0.5, 0], ["Pt", "1g", 0, 0.5, 0.5], ["Pt", "2t", 0.5, 0.5, 0.2476]]}}, "values": {"formation_energy_eV_per_atom": -0.243, "energy_above_hull_meV_per_atom": 0, "cohesive_energy_eV_per_atom": 5.58, "band_gap_eV": 0.0, "states_at_fermi_level_per_eV_per_atom": 0.57, "unenhanced_sommerfeld_coefficient_mJ_per_K2_per_mol_of_atoms": 1.34, "density_g_per_cm3": 14.84, "volume_Å3_per_atom": 14.06, "magnetic_order": "ferromagnetic", "kind_of_order_is_decided_in_this_method": true, "net_moment_μB_per_formula_unit": 8.74, "formation_energy_with_spin_orbit_eV_per_atom": -0.237, "band_gap_with_spin_orbit_eV": 0.0, "states_at_fermi_level_with_spin_orbit_per_eV_per_atom": 0.58, "dimensions_of_bonding": 3, "is_polar": false, "nearest_neighbours_Å": {"Fe–Rh": 2.68, "Rh–Pt": 2.69, "Pt–Pt": 2.71}, "neighbours": {"Fe": "6 Rh (2 at 2.68, 2 at 2.69 and 2 at 2.72 Å) and 6 Pt (4 at 2.72 and 2 at 2.73 Å) [cuboctahedron]", "Rh1": "4 Fe at 2.68 Å, 4 Pt at 2.70 Å and 4 Rh at 2.72 Å [cuboctahedron]", "Rh2": "8 Pt at 2.72 Å and 4 Fe at 2.72 Å [cuboctahedron]", "Rh3": "4 Fe at 2.69 Å, 4 Pt at 2.69 Å and 4 Rh at 2.72 Å [cuboctahedron]", "Pt1": "4 Pt at 2.71 Å, 4 Rh at 2.72 Å and 4 Fe at 2.73 Å [cuboctahedron]", "Pt2": "6 Rh (2 at 2.69, 2 at 2.70 and 2 at 2.72 Å), 2 Pt at 2.71 Å and 4 Fe at 2.72 Å [cuboctahedron]"}, "shortest_distances_of_other_pairs_Å": {"Fe–Fe": 3.75}, "lowest_mixture_of_other_formulas": [{"formula": "FeRhPt2", "space_group": "P4/mmm", "share_of_atoms": 0.5, "formation_energy_eV_per_atom": -0.27, "structure_is_from": "OQMD"}, {"formula": "FeRh2Pt", "space_group": "P4/mmm", "share_of_atoms": 0.5, "formation_energy_eV_per_atom": -0.21, "structure_is_from": "OQMD"}], "energy_above_that_mixture_meV_per_atom": -3}, "notes_on_the_results": {"notes": ["The relaxed crystal is itself among the listed phases, one from Alexandria."]}, "run_times": {"relaxation_and_ground_state": ["The learned potential PET-OMat, first guess at the structure, which DFT may not use (8 atoms): 9 s on 4 vCPUs (Intel Xeon).", "r²SCAN single point, 8 runs (8 atoms): from 8 s (294 k-points, light settings) to 18 s (294 k-points, spin-polarised, light settings) on 4 vCPUs (AMD EPYC), summing to 1.8 min.", "r²SCAN single point, 17 runs (spin-polarised): from 9 s (16 atoms, 160 k-points, light settings) to 27 s (16 atoms, 400 k-points) on 16 vCPUs (AMD EPYC), summing to 3.9 min.", "r²SCAN relaxation, 3 runs (spin-polarised): from 14 s (8 atoms, 320 k-points, 4 steps) to 37 s (16 atoms, 200 k-points, 5 steps) on 16 vCPUs (AMD EPYC), summing to 75 s.", "r²SCAN single point with band energies (8 atoms, 800 k-points, bands at 304 k-points, spin-polarised): 23 s on 16 vCPUs (AMD EPYC).", "r²SCAN single point with density of states (8 atoms, 160 k-points, 1,280-point k-mesh for the density of states, spin-polarised): 15 s on 16 vCPUs (AMD EPYC).", "r²SCAN+SOC single point with density of states (8 atoms, 160 k-points, 1,280-point k-mesh for the density of states): 36 s on 16 vCPUs (AMD EPYC).", "Together these used 1.8 vCPU-hours."]}}